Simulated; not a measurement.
{"formula": "K2PbZn2Se4", "space_group": "C2/m", "property": "refractive index and optical absorption", "method": {"name": "r²SCAN+rVV10 by independent particles, moved to HSE06's gap, without excitons, local fields, phonons or spin–orbit coupling", "program": "dft", "known_error": "In our tests on 54 crystals with direct gaps over 1.2 eV, it missed the refractive index measured below the gap by 3% on average, while Abbe numbers were about a quarter too high, and absorption near the edge was often only half the measured."}, "notes": ["If p, d or f levels of Pb form a band edge, spin–orbit coupling mixes them, which can brighten a weak or forbidden transition, though not one that parity forbids, and can shrink the spread between polarisations.", "The onsets share the error of HSE06's gap. In our tests on 56 compounds of Tl, Pb or Bi, HSE06 without spin–orbit coupling missed the measured gap by 0.5 eV on average, and was usually too wide.", "Coordinates of k are in the reciprocal axes of the conventional cell.", "The remaining notes are on the crystal's structure and ground state.", "Without spin–orbit coupling, the gap in r²SCAN+rVV10 of a compound of Pb, Bi or Po can be far wider than the real one, as it is in PbTe and Bi₂Te₃.", "With spin–orbit coupling a gap in r²SCAN+rVV10 is usually too narrow, so it needn't be nearer the real one than the gap without."], "caution": "Some of these results are doubtful; see the notes after them.", "values": {"refractive_index_at_long_wavelengths": 2.49, "electronic_permittivity": 6.2, "refractive_index_at_589_nm": 2.7, "refractive_index_at_589_nm_by_polarisation": {"at 32° from c": 2.66, "along b": 2.7, "at 11° from a": 2.75}, "birefringence_at_long_wavelengths": 0.073, "birefringence_at_589_nm": 0.091, "abbe_number": null, "onset_of_direct_absorption_at_1_per_μm_eV": 2.74, "onset_above_band_gap_eV": 0.7, "onset_of_direct_absorption_at_10_per_μm_eV": 3.35, "direct_absorption_at_589_nm_per_μm": 0, "efficiency_of_an_ideal_solar_cell_0.5_μm_thick_by_direct_absorption_percent": 7.3}, "structure": {"cell": {"a": 16.009, "b": 4.138, "c": 7.929, "beta": 111.03}, "sites": [["K", "4i", 0.1251, 0, 0.5381], ["Pb", "2a", 0, 0, 0], ["Zn", "4i", 0.3269, 0, 0.0224], ["Se", "4i", 0.2105, 0, 0.1768], ["Se", "4i", 0.472, 0, 0.2534]], "relaxed_in": "r²SCAN+rVV10", "starting_structure": "a calculated one from the Alexandria database"}, "ground_state": {"method": "r²SCAN+rVV10", "program": "dft", "energy_above_hull_meV_per_atom": 23, "magnetic_order": "none"}, "notes_on_the_results": {"notes": ["Every transition is moved up by 0.37 eV, which makes the least direct gap 2.17 eV, as in HSE06. The band gap in HSE06 is 2.03 eV, and without phonons nothing is absorbed between the two.", "The transition across r²SCAN+rVV10's least direct gap, at a point near k = (0, 0.12, 0.49), is weak: its Kane energy 2|p|²/m is 0.01 eV, as a mean over polarisations. The first transition at that point whose mean Kane energy is 1 eV or more lies 1.74 eV higher.", "Direct absorption that is under 1 per μm, but can still matter in a thick piece, begins at the least direct gap of 2.17 eV.", "Some polarisation reaches 1 per μm at 2.65 eV, and at 2.77 eV all of them do, a spread of 0.12 eV. The first polarisation lies nearly perpendicular to the ab plane and the last along b, 90° apart.", "Up to 9 eV, the mean ε₂, smoothed by 0.1 eV, has a peak of 13 at 4.3 eV.", "The mean index rises by 0.2138 from 656 to 486 nm, for an Abbe number of 8.0, which doesn't count, since the crystal absorbs at or near those wavelengths.", "Sunlight (AM1.5G) offers 13.9 mA/cm² above the band gap of 2.03 eV, of which a film 500 nm thick on a mirror, with no reflection at its front, absorbs 4.7 by direct transitions. With only the radiative loss of a perfect absorber with that gap, a film's efficiency would be 7.3%.", "Spin–orbit coupling, which is left out, narrows the least direct gap by 0.21 eV, and may move the onsets by as much. The absorption at 589 nm could then be much stronger."]}, "run_times": {"this_property": ["HSE06 single point with band energies (9 atoms, 48 k-points, bands at 6 k-points): 38 s on 16 vCPUs (Intel Xeon).", "r²SCAN+rVV10 single point with independent-particle optics (9 atoms, 80 k-points, 105 bands, k·p interpolation between the k-points): 87 s on 4 vCPUs (Intel Xeon).", "r²SCAN+rVV10 single point with independent-particle optics (9 atoms, 80 k-points, 1 k-point for the optics, 17 empty bands): 50 s on 4 vCPUs (Intel Xeon).", "Together these used 19 vCPU-minutes."]}}